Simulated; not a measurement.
{"formula": "Mg5In4Al", "space_group": "P4/mmm", "property": "Bader charges", "method": {"name": "r²SCAN, with Bader's analysis of the density", "program": "our DFT code", "known_error": "In our tests on over 100 crystals, our DFT code's and VASP's mean charges of an element differed by 0.01 e in the median, and by about 0.3 e at most, in perchlorates, where our DFT code's match a calculation with all the electrons."}, "notes": ["A Bader charge is not an oxidation state: in a salt it's usually smaller, and in an alloy it also counts how the atoms share the space.", "Our own script averages the atoms' charges, and gives any maximum of the density on a bond between two like atoms of a non-metal or metalloid to those atoms.", "Electrons between the atoms, as in an electride, count as an atom's unless the density has a maximum there."], "caution": "The crystal's structure or ground state is in some doubt; see the notes after the results.", "structure": {"cell": {"a": 3.506, "c": 17.916}, "sites": [["Mg", "1a", 0, 0, 0], ["Mg", "2g", 0, 0, 0.2093], ["Mg", "2g", 0, 0, 0.4125], ["In", "2h", 0.5, 0.5, 0.1047], ["In", "2h", 0.5, 0.5, 0.3126], ["Al", "1d", 0.5, 0.5, 0.5]], "relaxed_in": "r²SCAN", "starting_structure": "a calculated one from the Alexandria database"}, "values": {"mean_charges_e": {"Mg": 1.47, "In": -1.44, "Al": -1.6}, "mean_basin_volumes_Å3": {"Mg": 7.6, "In": 37.3, "Al": 33.1}}, "ground_state": {"method": "r²SCAN", "program": "our DFT code", "energy_above_hull_meV_per_atom": 60, "magnetic_order": "none"}, "notes_on_the_results": {"notes": ["The remaining notes are on the crystal's structure and ground state.", "Started from a learned potential's guess instead, DFT relaxes the crystal into another form, with space group P4/mmm and 21.92 Å³ per atom, which is 39 meV per atom lower, and which the energy above the hull doesn't count."]}, "run_times": {"this_property": ["Our DFT code, r²SCAN single point with Bader charges (10 atoms, 392 k-points): 24 s on 4 vCPUs (AMD EPYC)."]}}